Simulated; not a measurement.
{"formula": "Na3Tl3HgBr8", "space_group": "R-3m", "property": "electric field gradients and quadrupole couplings", "method": {"name": "r²SCAN+rVV10", "program": "dft", "known_error": "These runs use's own PAW data, which differ from the ground state's."}, "notes": ["The gradients are for atoms at rest. Vzz is the tensor's principal value of largest size. A coupling is the size of eQVzz/h, for the isotope's tabulated quadrupole moment Q (Stone, IAEA, INDC(NDS)-0833, 2021). A site's number counts its element's sites in the structure's order.", "Spin–orbit coupling is left out, which can move the gradients at and beside Tl and Hg. In our tests it moved some heavy elements' by next to nothing, and Bi's in Bi₂Se₃ by over half.", "We haven't compared a gradient at Tl and Hg with measurement, so the known error doesn't cover it.", "The remaining notes are on the crystal's structure and ground state.", "Without spin–orbit coupling, the gap in r²SCAN+rVV10 of a halide of Tl or Pb is typically about 10% too narrow."], "values": {"sites": {"Na": {"Vzz_1e21_V_per_m2": 0.16, "asymmetry": 0.19, "isotope": "23Na", "quadrupole_coupling_size_MHz": 0.402, "highest_NQR_line_MHz": 0.202}, "Tl": {"Vzz_1e21_V_per_m2": -7.03, "asymmetry": 0.29}, "Hg": {"Vzz_1e21_V_per_m2": 1.38, "asymmetry": 0.0, "Vzz_axis": "along c", "isotope": "201Hg", "quadrupole_coupling_size_MHz": 13.0, "highest_NQR_line_MHz": 6.48}, "Br1": {"Vzz_1e21_V_per_m2": 3.23, "asymmetry": 0.0, "isotope": "79Br", "quadrupole_coupling_size_MHz": 24.1, "highest_NQR_line_MHz": 12.1}, "Br2": {"Vzz_1e21_V_per_m2": 12.7, "asymmetry": 0.25, "isotope": "79Br", "quadrupole_coupling_size_MHz": 94.8, "highest_NQR_line_MHz": 47.9}}}, "structure": {"cell": {"a": 8.478, "c": 23.019}, "sites": [["Na", "9d", 0.5, 0, 0.5], ["Tl", "9e", 0.5, 0, 0], ["Hg", "3b", 0, 0, 0.5], ["Br", "6c", 0, 0, 0.238], ["Br", "18h", 0.1609, 0.8391, 0.5692]], "relaxed_in": "r²SCAN+rVV10", "starting_structure": "a calculated one from the Alexandria database"}, "ground_state": {"method": "r²SCAN+rVV10", "program": "dft", "energy_above_hull_meV_per_atom": 47, "magnetic_order": "none"}, "run_times": {"this_property": ["r²SCAN+rVV10 single point with electric field gradients (15 atoms, 108 k-points): 30 s on 4 vCPUs (Intel Xeon)."]}}